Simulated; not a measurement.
{"formula": "La(OH)3", "space_group": "P6_3/m", "property": "infrared spectrum", "method": {"name": "r²SCAN, from the harmonic vibrations at Γ and the Born charges", "program": "dft", "known_error": "In our tests of r²SCAN on 200 measured infrared and Raman lines of 41 crystals, half of the frequencies were within 1.6% and nine in ten within 7%, soft ones worst, but no intensity was compared with a measurement."}, "notes": ["By symmetry, the optical modes are 4Ag + 2E1g + 5E2g, seen in Raman spectra alone; 2Au + 4E1u, seen in infrared spectra alone; and 3Bg + 4Bu + 2E2u, seen in neither.", "Only a few kinds of bond are examined in naming a mode's motion, so it may also stretch others.", "The lines are at their harmonic, transverse frequencies. Stability away from Γ wasn't calculated. Intensities are areas, averaged over directions and for a mole of the formula as it's written. A relative one has the largest as 100, and is null where symmetry forbids the line. Brackets give the direction of the field that is absorbed. Only the main shares of the kinetic energy are given.", "Harmonic stretches of bonds to H lie several per cent above the real ones.", "The remaining notes are on the crystal's structure and ground state.", "The gap in r²SCAN is typically 20 to 30% too narrow, by our tests."], "caution": "Some of these results are doubtful; see the notes after them.", "values": {"infrared_active_lines": 6, "strongest_line_cm-1": 114, "its_intensity_km_per_mol": 1310, "total_intensity_km_per_mol": 2961, "highest_polar_longitudinal_frequency_cm-1": 3799, "lines": [{"frequency_cm-1": 111, "symmetry": "Bg", "relative_intensity": null, "raman_active": false, "kinetic_energy": "La 96%"}, {"frequency_cm-1": 114, "symmetry": "Au (∥ c)", "relative_intensity": 100, "raman_active": false, "kinetic_energy": "O 49%, H 40%", "motion": "turns OH groups"}, {"frequency_cm-1": 137, "symmetry": "E2g", "relative_intensity": null, "raman_active": true, "kinetic_energy": "La 91%"}, {"frequency_cm-1": 180, "symmetry": "Bu", "relative_intensity": null, "raman_active": false, "kinetic_energy": "O 94%", "motion": "shifts OH groups"}, {"frequency_cm-1": 200, "symmetry": "E1g", "relative_intensity": null, "raman_active": true, "kinetic_energy": "O 91%", "motion": "shifts OH groups"}, {"frequency_cm-1": 236, "symmetry": "E2u", "relative_intensity": null, "raman_active": false, "kinetic_energy": "O 92%", "motion": "shifts OH groups"}, {"frequency_cm-1": 238, "symmetry": "E2g", "relative_intensity": null, "raman_active": true, "kinetic_energy": "O 90%", "motion": "shifts OH groups"}, {"frequency_cm-1": 256, "symmetry": "E1u (⊥ c)", "relative_intensity": 66, "raman_active": false, "kinetic_energy": "O 74%, La 24%", "motion": "shifts OH groups"}, {"frequency_cm-1": 268, "symmetry": "Au (∥ c)", "relative_intensity": 0, "raman_active": false, "kinetic_energy": "H 58%, O 25%, La 17%"}, {"frequency_cm-1": 279, "symmetry": "Ag", "relative_intensity": null, "raman_active": true, "kinetic_energy": "O 96%", "motion": "shifts OH groups"}, {"frequency_cm-1": 279, "symmetry": "Bg", "relative_intensity": null, "raman_active": false, "kinetic_energy": "O 92%", "motion": "shifts OH groups"}, {"frequency_cm-1": 307, "symmetry": "E1u (⊥ c)", "relative_intensity": 3, "raman_active": false, "kinetic_energy": "O 86%", "motion": "shifts OH groups"}, {"frequency_cm-1": 336, "symmetry": "E2g", "relative_intensity": null, "raman_active": true, "kinetic_energy": "O 87%", "motion": "shifts OH groups"}, {"frequency_cm-1": 344, "symmetry": "Ag", "relative_intensity": null, "raman_active": true, "kinetic_energy": "O 95%", "motion": "shifts OH groups"}, {"frequency_cm-1": 410, "symmetry": "E1g", "relative_intensity": null, "raman_active": true, "kinetic_energy": "H 91%", "motion": "turns OH groups"}, {"frequency_cm-1": 429, "symmetry": "Bu", "relative_intensity": null, "raman_active": false, "kinetic_energy": "O 93%", "motion": "shifts OH groups"}, {"frequency_cm-1": 564, "symmetry": "E2u", "relative_intensity": null, "raman_active": false, "kinetic_energy": "H 92%", "motion": "turns OH groups"}, {"frequency_cm-1": 611, "symmetry": "Bu", "relative_intensity": null, "raman_active": false, "kinetic_energy": "H 93%", "motion": "turns OH groups"}, {"frequency_cm-1": 627, "symmetry": "E1u (⊥ c)", "relative_intensity": 38, "raman_active": false, "kinetic_energy": "H 90%", "motion": "turns OH groups"}, {"frequency_cm-1": 654, "symmetry": "Ag", "relative_intensity": null, "raman_active": true, "kinetic_energy": "H 97%", "motion": "turns OH groups"}, {"frequency_cm-1": 654, "symmetry": "E2g", "relative_intensity": null, "raman_active": true, "kinetic_energy": "H 87%", "motion": "turns OH groups"}, {"frequency_cm-1": 696, "symmetry": "Bg", "relative_intensity": null, "raman_active": false, "kinetic_energy": "H 96%", "motion": "turns OH groups"}, {"frequency_cm-1": 3789, "symmetry": "Ag", "relative_intensity": null, "raman_active": true, "kinetic_energy": "H 94%", "motion": "stretches O–H"}, {"frequency_cm-1": 3794, "symmetry": "Bu", "relative_intensity": null, "raman_active": false, "kinetic_energy": "H 94%", "motion": "stretches O–H"}, {"frequency_cm-1": 3795, "symmetry": "E2g", "relative_intensity": null, "raman_active": true, "kinetic_energy": "H 94%", "motion": "stretches O–H"}, {"frequency_cm-1": 3795, "symmetry": "E1u (⊥ c)", "relative_intensity": 19, "raman_active": false, "kinetic_energy": "H 94%", "motion": "stretches O–H"}]}, "structure": {"cell": {"a": 6.552, "c": 3.841}, "sites": [["La", "2c", "1/3", "2/3", 0.25], ["O", "6h", 0.3913, 0.082, 0.25], ["H", "6h", 0.2762, 0.1324, 0.25]], "relaxed_in": "r²SCAN", "starting_structure": "a calculated one from the Materials Project"}, "measured": ["The measured highest infrared-active phonon that isn't an LO mode is 3616 cm⁻¹, an O–H stretch, at room temperature, by infrared spectroscopy, on a powder (Yu et al., Nanomaterials, 2020).", "A measured frequency includes anharmonicity, which a harmonic one leaves out, and a mode that the measurement doesn't see can lie higher."], "ground_state": {"method": "r²SCAN", "program": "dft", "energy_above_hull_meV_per_atom": 0, "magnetic_order": "none"}, "notes_on_the_results": {"notes": ["The Born charges, as means over directions and each element's atoms, are 3.87 for La, −1.63 for O and 0.34 for H. A line's dipole needn't follow from the mean Born charges, since their principal values run from −1.98 to −1.07 for O.", "The polar mode at 114 cm⁻¹ is so soft that a small error in the forces would move it far."]}, "run_times": {"this_property": ["r²SCAN DFPT Γ-point phonons, permittivity and Born charges with their ground state (14 atoms, 96 k-points, further k-points of its own for the field's response): 15 s on 16 vCPUs (AMD EPYC)."]}}